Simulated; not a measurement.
{"formula": "Ba3PI2", "space_group": "C2/m", "property": "Bader charges", "method": {"name": "r²SCAN+rVV10, with Bader's analysis of the density", "program": "our DFT code", "known_error": "In our tests on over 100 crystals, our DFT code's and VASP's mean charges of an element differed by 0.01 e in the median, and by about 0.3 e at most, in perchlorates, where our DFT code's match a calculation with all the electrons."}, "notes": ["A Bader charge is not an oxidation state: in a salt it's usually smaller, and in an alloy it also counts how the atoms share the space.", "Our own script averages the atoms' charges, and gives any maximum of the density on a bond between two like atoms of a non-metal or metalloid to those atoms.", "Electrons between the atoms, as in an electride, count as an atom's unless the density has a maximum there.", "The values leave out spin–orbit coupling."], "structure": {"cell": {"a": 8.311, "b": 14.331, "c": 8.519, "beta": 108.83}, "sites": [["Ba", "4i", 0.2908, 0, 0.7884], ["Ba", "8j", 0.2458, 0.3193, 0.781], ["P", "4g", 0, 0.3316, 0], ["I", "2a", 0, 0, 0], ["I", "2d", 0, 0.5, 0.5], ["I", "4h", 0, 0.1556, 0.5]], "relaxed_in": "r²SCAN+rVV10", "starting_structure": "a calculated one from the Open Quantum Materials Database"}, "values": {"mean_charges_e": {"Ba": 1.27, "P": -2.0, "I": -0.91}, "mean_basin_volumes_Å3": {"Ba": 30.6, "P": 44.4, "I": 52.0}}, "ground_state": {"method": "r²SCAN+rVV10", "program": "our DFT code", "energy_above_hull_meV_per_atom": 0, "magnetic_order": "none"}, "run_times": {"this_property": ["Our DFT code, r²SCAN+rVV10 single point with Bader charges (12 atoms, 192 k-points): 43 s on 16 vCPUs (Intel Xeon)."]}}